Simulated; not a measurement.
{"formula": "Sr15Pd5O24", "space_group": "R32", "property": "Bader charges", "method": {"name": "r²SCAN, with Bader's analysis of the density", "program": "our DFT code", "known_error": "In our tests on over 100 crystals, our DFT code's and VASP's mean charges of an element differed by 0.01 e in the median, and by about 0.3 e at most, in perchlorates, where our DFT code's match a calculation with all the electrons."}, "notes": ["Sites are numbered by element in the order of the structure's list, and are given only where an element's atoms differ by 0.05 e or more.", "A Bader charge is not an oxidation state: in a salt it's usually smaller, and in an alloy it also counts how the atoms share the space.", "Our own script averages the atoms' charges, and gives any maximum of the density on a bond between two like atoms of a non-metal or metalloid to those atoms.", "The remaining notes are on the crystal's structure and ground state.", "r²SCAN can choose the wrong magnetic order, or give one to a crystal that really has none."], "caution": "The crystal's structure or ground state is in some doubt; see the notes after the results.", "values": {"mean_charges_e": {"Sr": 1.58, "Pd": 1.23, "O": -1.24}, "charges_of_unlike_sites_e": {"Sr1": 1.52, "Sr2": 1.51, "Sr3": 1.59, "Sr4": 1.59, "Sr5": 1.59, "Pd1": 0.81, "Pd2": 1.32, "Pd3": 1.35, "O1": -1.27, "O2": -1.26, "O3": -1.17, "O4": -1.27}, "mean_basin_volumes_Å3": {"Sr": 16.4, "Pd": 12.1, "O": 13.9}}, "structure": {"cell": {"a": 9.685, "c": 23.644}, "sites": [["Sr", "3a", 0, 0, 0], ["Sr", "6c", 0, 0, 0.2508], ["Sr", "9d", 0.3694, 0, 0], ["Sr", "9e", 0.3605, 0, 0.5], ["Sr", "18f", 0.002, 0.631, 0.2474], ["Pd", "3b", 0, 0, 0.5], ["Pd", "6c", 0, 0, 0.1254], ["Pd", "6c", 0, 0, 0.3763], ["O", "18f", 0.0239, 0.1854, 0.9247], ["O", "18f", 0.0247, 0.842, 0.1755], ["O", "18f", 0.0287, 0.1781, 0.4284], ["O", "18f", 0.0275, 0.8422, 0.6736]], "relaxed_in": "r²SCAN", "starting_structure": "a calculated one from the Materials Project"}, "ground_state": {"method": "r²SCAN", "program": "our DFT code", "energy_above_hull_meV_per_atom": 20, "magnetic_order": "antiferromagnetic"}, "notes_on_the_results": {"notes": ["The remaining notes are on the crystal's structure and ground state.", "Another structure of this formula, one from the Materials Project in space group C2, lies 17 meV per atom below the crystal.", "Without a U, the gap in r²SCAN of a compound with moments on an open d shell can be several times too narrow."]}, "run_times": {"this_property": ["Our DFT code, r²SCAN single point with Bader charges (88 atoms, 32 k-points, spin-polarised): 5.8 min on 16 vCPUs (AMD EPYC)."]}}